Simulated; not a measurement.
{"formula": "KSrPO4", "space_group": "Pnma", "property": "phonon spectrum", "method": {"name": "harmonic phonons by finite displacements in r²SCAN", "program": "Our DFT code for the forces and phonopy 4.13 for the interpolation, with our own scripts for the force constants and sums", "known_error": "In our tests of r²SCAN, 11 of 136 crystals with a measured structure had an imaginary mode, and in 7 crystals whose lowest mode was at 20i to 73i cm⁻¹, VASP's lay within 9 cm⁻¹ of it."}, "notes": ["The force constants are from frozen waves at 8 distinct wavevectors, on a superlattice that is at least 11 Å across.", "The LO–TO splitting is from Born charges and ε∞ found by perturbation theory in our DFT code with r²SCAN.", "The optical frequencies at Γ are without the shift of the longitudinal modes.", "The zone's boundary is listed only where a wave doubles the cell.", "The dispersion's lines are in the reciprocal axes of the conventional cell, and run from Γ up to the wave that doubles the primitive cell. A point with * is interpolated, which is least sure for the lowest branches, and can make a real mode imaginary. At ζ = 0 the longitudinal modes have their shift for that direction.", "A negative frequency is an imaginary one.", "Wavevectors q are in the reciprocal axes of the conventional cell.", "The remaining notes are on the crystal's structure and ground state.", "The gap in r²SCAN is typically 20 to 30% too narrow, by our tests."], "caution": "Some of these results are doubtful; see the notes after them.", "structure": {"cell": {"a": 7.347, "b": 5.549, "c": 9.631}, "sites": [["K", "4c", 0.1571, 0.25, 0.085], ["Sr", "4c", 0.4964, 0.25, 0.8035], ["P", "4c", 0.2279, 0.25, 0.4173], ["O", "4c", 0.0184, 0.25, 0.4237], ["O", "4c", 0.3059, 0.25, 0.5671], ["O", "8d", 0.207, 0.5215, 0.8402]], "relaxed_in": "r²SCAN", "starting_structure": "a measured one from the Crystallography Open Database"}, "values": {"has_imaginary_modes": true, "most_imaginary_frequency_cm-1": -45, "most_imaginary_at": "Γ", "highest_frequency_cm-1": 1102, "optical_frequencies_at_gamma_cm-1": [-45, 72, 76, 77, 79, 99, 112, 114, 119, 124, 129, 130, 133, 139, 140, 141, 145, 148, 153, 156, 160, 161, 163, 168, 171, 175, 178, 178, 178, 182, 182, 190, 192, 192, 192, 196, 200, 201, 202, 207, 208, 211, 216, 224, 230, 400, 404, 411, 413, 418, 419, 428, 437, 555, 556, 557, 558, 560, 564, 566, 566, 569, 573, 576, 586, 934, 937, 937, 938, 996, 1006, 1013, 1014, 1014, 1015, 1019, 1027, 1048, 1050, 1073, 1086], "highest_longitudinal_frequency_at_gamma_cm-1": 1101, "frequencies_at_zone_boundary_cm-1": {"q = (0, 0, 1/2)": [-23, -23, 50, 50, 65, 65, 96, 96, 103, 103, 122, 122, 126, 126, 128, 128, 137, 137, 140, 140, 148, 148, 148, 148, 164, 164, 172, 172, 179, 179, 183, 183, 185, 185, 194, 194, 196, 196, 200, 200, 201, 201, 203, 203, 208, 208, 266, 266, 402, 402, 416, 416, 416, 416, 432, 432, 556, 556, 561, 561, 565, 565, 565, 565, 570, 570, 585, 585, 936, 936, 938, 938, 1006, 1006, 1014, 1014, 1015, 1015, 1037, 1037, 1061, 1061, 1092, 1092], "q = (1/2, 0, 0)": [33, 33, 67, 67, 74, 74, 82, 82, 107, 107, 121, 121, 124, 124, 128, 128, 137, 137, 149, 149, 153, 153, 160, 160, 166, 166, 169, 169, 173, 173, 174, 174, 185, 185, 189, 189, 192, 192, 196, 196, 197, 197, 211, 211, 216, 216, 252, 252, 406, 406, 412, 412, 416, 416, 434, 434, 558, 558, 558, 558, 560, 560, 564, 564, 578, 578, 583, 583, 936, 936, 938, 938, 1000, 1000, 1014, 1014, 1015, 1015, 1034, 1034, 1070, 1070, 1086, 1086], "q = (1/2, 0, 1/2)": [45, 45, 66, 66, 85, 85, 85, 85, 95, 95, 128, 128, 131, 131, 131, 131, 142, 142, 147, 147, 149, 149, 158, 158, 163, 163, 166, 166, 171, 171, 176, 176, 179, 179, 192, 192, 193, 193, 198, 198, 199, 199, 201, 201, 234, 234, 237, 237, 409, 409, 410, 410, 419, 419, 434, 434, 558, 558, 559, 559, 559, 559, 564, 564, 577, 577, 582, 582, 937, 937, 937, 937, 1010, 1010, 1014, 1014, 1015, 1015, 1028, 1028, 1077, 1077, 1079, 1079], "q = (0, 1/2, 1/2)": [58, 58, 90, 90, 92, 92, 104, 104, 105, 105, 112, 112, 123, 123, 127, 127, 134, 134, 143, 143, 157, 157, 160, 160, 166, 166, 173, 173, 180, 180, 182, 182, 190, 190, 194, 194, 198, 198, 201, 201, 211, 211, 216, 216, 225, 225, 228, 228, 407, 407, 408, 408, 424, 424, 430, 430, 552, 552, 561, 561, 569, 569, 572, 572, 576, 576, 576, 576, 934, 934, 936, 936, 998, 998, 1006, 1006, 1030, 1030, 1045, 1045, 1046, 1046, 1100, 1100], "q = (0, 1/2, 0)": [63, 63, 74, 74, 103, 103, 106, 106, 110, 110, 113, 113, 118, 118, 134, 134, 138, 138, 147, 147, 152, 152, 157, 157, 168, 168, 173, 173, 181, 181, 183, 183, 188, 188, 196, 196, 198, 198, 203, 203, 211, 211, 214, 214, 218, 218, 226, 226, 405, 405, 411, 411, 421, 421, 432, 432, 554, 554, 561, 561, 568, 568, 572, 572, 574, 574, 577, 577, 934, 934, 935, 935, 1001, 1001, 1005, 1005, 1034, 1034, 1035, 1035, 1052, 1052, 1098, 1098], "q = (1/2, 1/2, 0)": [80, 80, 80, 80, 104, 104, 104, 104, 124, 124, 124, 124, 129, 129, 129, 129, 149, 149, 149, 149, 161, 161, 161, 161, 168, 168, 168, 168, 171, 171, 171, 171, 184, 184, 184, 184, 202, 202, 202, 202, 209, 209, 209, 209, 221, 221, 221, 221, 414, 414, 414, 414, 424, 424, 424, 424, 556, 556, 556, 556, 562, 562, 562, 562, 579, 579, 579, 579, 935, 935, 935, 935, 1002, 1002, 1002, 1002, 1041, 1041, 1041, 1041, 1072, 1072, 1072, 1072], "q = (1/2, 1/2, 1/2)": [85, 85, 85, 85, 100, 100, 100, 100, 121, 121, 121, 121, 127, 127, 127, 127, 147, 147, 147, 147, 155, 155, 155, 155, 168, 168, 168, 168, 172, 172, 172, 172, 189, 189, 189, 189, 202, 202, 202, 202, 212, 212, 212, 212, 222, 222, 222, 222, 414, 414, 414, 414, 424, 424, 424, 424, 557, 557, 557, 557, 562, 562, 562, 562, 578, 578, 578, 578, 935, 935, 935, 935, 1001, 1001, 1001, 1001, 1037, 1037, 1037, 1037, 1075, 1075, 1075, 1075]}, "dispersion_cm-1": {"(ζ, 0, 0)": {"ζ = 0": [-45, 0, 0, 0, 72, 76, 77, 79, 99, 112, 114, 119, 124, 129, 130, 133, 139, 140, 141, 145, 148, 153, 156, 160, 161, 163, 168, 171, 175, 178, 178, 178, 182, 182, 192, 192, 192, 196, 199, 201, 202, 207, 208, 211, 216, 224, 226, 281, 400, 404, 411, 413, 418, 419, 428, 437, 555, 557, 557, 560, 564, 566, 566, 569, 570, 576, 586, 586, 936, 937, 937, 938, 996, 1006, 1013, 1014, 1014, 1015, 1019, 1048, 1050, 1073, 1084, 1100], "ζ = 1/4*": [-33, 35, 35, 65, 66, 76, 83, 83, 99, 103, 106, 121, 129, 129, 130, 136, 137, 142, 143, 152, 152, 154, 156, 161, 165, 166, 166, 167, 173, 174, 177, 179, 182, 185, 185, 191, 193, 193, 193, 195, 201, 204, 210, 214, 215, 223, 233, 272, 402, 406, 411, 412, 417, 423, 424, 438, 556, 557, 557, 559, 561, 564, 565, 566, 574, 577, 584, 585, 936, 937, 938, 938, 997, 1004, 1013, 1014, 1014, 1015, 1023, 1045, 1059, 1076, 1079, 1096], "ζ = 1/2": [33, 33, 67, 67, 74, 74, 82, 82, 107, 107, 121, 121, 124, 124, 128, 128, 137, 137, 149, 149, 153, 153, 160, 160, 166, 166, 169, 169, 173, 173, 174, 174, 185, 185, 189, 189, 192, 192, 196, 196, 197, 197, 211, 211, 216, 216, 252, 252, 406, 406, 412, 412, 416, 416, 434, 434, 558, 558, 558, 558, 560, 560, 564, 564, 578, 578, 583, 583, 936, 936, 938, 938, 1000, 1000, 1014, 1014, 1015, 1015, 1034, 1034, 1070, 1070, 1086, 1086]}, "(0, ζ, 0)": {"ζ = 0": [-45, 0, 0, 0, 72, 76, 79, 99, 112, 114, 115, 119, 124, 129, 130, 133, 139, 140, 141, 145, 148, 153, 156, 160, 161, 163, 168, 171, 175, 178, 178, 179, 182, 182, 190, 192, 192, 196, 200, 201, 202, 207, 208, 211, 216, 224, 230, 272, 400, 404, 411, 413, 418, 419, 428, 437, 555, 557, 559, 560, 564, 566, 566, 569, 572, 573, 576, 586, 934, 937, 937, 938, 996, 1006, 1014, 1014, 1015, 1019, 1027, 1048, 1050, 1073, 1086, 1101], "ζ = 1/4*": [29, 47, 60, 65, 80, 89, 93, 101, 103, 105, 113, 123, 125, 132, 135, 136, 138, 140, 142, 144, 145, 158, 158, 161, 163, 166, 171, 174, 178, 179, 180, 186, 188, 188, 191, 193, 196, 199, 199, 200, 201, 202, 212, 213, 213, 218, 219, 259, 404, 407, 409, 415, 416, 420, 426, 436, 553, 556, 559, 560, 565, 566, 571, 573, 573, 574, 574, 581, 934, 935, 936, 937, 996, 1004, 1012, 1012, 1023, 1029, 1029, 1043, 1051, 1063, 1088, 1102], "ζ = 1/2": [63, 63, 74, 74, 103, 103, 106, 106, 110, 110, 113, 113, 118, 118, 134, 134, 138, 138, 147, 147, 152, 152, 157, 157, 168, 168, 173, 173, 181, 181, 183, 183, 188, 188, 196, 196, 198, 198, 203, 203, 211, 211, 214, 214, 218, 218, 226, 226, 405, 405, 411, 411, 421, 421, 432, 432, 554, 554, 561, 561, 568, 568, 572, 572, 574, 574, 577, 577, 934, 934, 935, 935, 1001, 1001, 1005, 1005, 1034, 1034, 1035, 1035, 1052, 1052, 1098, 1098]}, "(0, 0, ζ)": {"ζ = 0": [-45, 0, 0, 0, 72, 76, 77, 79, 99, 112, 114, 119, 124, 129, 130, 133, 139, 140, 141, 145, 149, 153, 156, 160, 161, 163, 168, 174, 175, 178, 178, 182, 182, 190, 192, 192, 192, 193, 200, 201, 201, 202, 208, 211, 216, 224, 230, 283, 400, 404, 411, 413, 418, 419, 428, 437, 555, 557, 559, 560, 564, 566, 566, 566, 573, 576, 577, 586, 934, 937, 938, 938, 996, 1013, 1014, 1014, 1015, 1019, 1027, 1046, 1048, 1073, 1086, 1094], "ζ = 1/4*": [-40, 11, 27, 49, 62, 72, 74, 90, 107, 110, 117, 118, 126, 127, 129, 135, 136, 138, 143, 143, 146, 148, 153, 154, 163, 164, 173, 174, 174, 176, 180, 181, 189, 190, 190, 194, 194, 196, 196, 200, 201, 202, 203, 208, 212, 217, 247, 278, 401, 403, 413, 414, 417, 418, 429, 435, 555, 556, 559, 561, 565, 565, 566, 566, 571, 572, 582, 586, 935, 937, 937, 938, 999, 1013, 1014, 1014, 1014, 1015, 1031, 1041, 1054, 1069, 1089, 1093], "ζ = 1/2": [-23, -23, 50, 50, 65, 65, 96, 96, 103, 103, 122, 122, 126, 126, 128, 128, 137, 137, 140, 140, 148, 148, 148, 148, 164, 164, 172, 172, 179, 179, 183, 183, 185, 185, 194, 194, 196, 196, 200, 200, 201, 201, 203, 203, 208, 208, 266, 266, 402, 402, 416, 416, 416, 416, 432, 432, 556, 556, 561, 561, 565, 565, 565, 565, 570, 570, 585, 585, 936, 936, 938, 938, 1006, 1006, 1014, 1014, 1015, 1015, 1037, 1037, 1061, 1061, 1092, 1092]}}, "density_of_states": {"bin_width_cm-1": 100, "percent_of_modes": [9, 38, 11, 0, 10, 14, 0, 0, 0, 6, 13, 0], "percent_imaginary": 0.2}, "mean_frequency_cm-1": null, "zero_point_energy_meV_per_atom": null, "vibrational_entropy_J_per_K_mol_atoms": null, "isochoric_heat_capacity_J_per_K_mol_atoms": null}, "ground_state": {"method": "r²SCAN", "program": "our DFT code", "energy_above_hull_meV_per_atom": 0, "magnetic_order": "none"}, "notes_on_the_results": {"notes": ["There are imaginary modes at 2 of the 8 wavevectors that were calculated. The lowest calculated mode is 45i cm⁻¹ at Γ. It has 63% of its kinetic energy on O and 26% on Sr, and moves the atoms mostly along b. O moves furthest. So the crystal would distort at 0 K, unless zero-point motion prevents it. Heat can make such a structure stable, which harmonic phonons can't show.", "The sums over the modes don't count as values, since they need every mode to be real. With every imaginary mode, which is 0.2% of all, taken as a real one of the same size, the sums over the zone give a mean frequency of 402 cm⁻¹, a zero-point energy of 74.8 meV per atom, and at 298 K an entropy of 21.9 and a heat capacity of 18.1 J/(K·mol of atoms). The lowest gap in the spectrum runs from 283 to 400 cm⁻¹."]}, "run_times": {"this_property": ["Our DFT code, r²SCAN single point (28 atoms, 32 k-points): 20 s on 4 vCPUs (AMD EPYC).", "Our DFT code, r²SCAN single point, 109 runs: from 7 s (28 atoms, 32 k-points) to 30 s (56 atoms, 16 k-points) on 16 vCPUs, summing to 31 min.", "Our DFT code, r²SCAN DFPT permittivity and Born charges with their ground state (28 atoms, 24 k-points, further k-points of its own for the field's response): 24 s on 16 vCPUs (AMD EPYC).", "phonopy, phonon spectrum and thermal properties from given force constants (28 atoms): 8 s on 4 vCPUs (AMD EPYC).", "phonopy, phonon density of states from given force constants (28 atoms): 4 s on 4 vCPUs (AMD EPYC).", "phonopy, phonon dispersion from given force constants (28 atoms): 2 s on 4 vCPUs (AMD EPYC).", "Together these used 8.5 vCPU-hours."]}}